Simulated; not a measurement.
{"formula": "Nb2Ir2InBi", "space_group": "I-42d", "property": "band gap", "method": {"name": "HSE06, without phonons or spin–orbit coupling, but for the values that name the coupling", "program": "dft", "known_error": "In our tests on nine compounds of Pd, Pt or Ir without moments, none an oxide, fluoride or chloride, HSE06 missed the measured gap by 0.3 eV on average, either way."}, "notes": ["In our tests on eight semiconductors of Ru or Ir, HSE06's gaps were 0.3 eV wider than measured on average, and r²SCAN's were the nearer in six.", "The change that spin–orbit coupling makes to the gap is from HSE06 made self-consistent with it."], "values": {"band_gap_eV": 1.04, "gap_type": "direct", "valence_top_at": "Γ", "conduction_bottom_at": "Γ", "least_direct_gap_eV": 1.04, "band_gap_with_spin_orbit_eV": 1.03, "least_direct_gap_with_spin_orbit_eV": 1.03}, "structure": {"cell": {"a": 6.257, "c": 12.548}, "sites": [["Nb", "8c", 0, 0, 0.2448], ["Ir", "8d", 0.2481, 0.25, 0.125], ["In", "4a", 0, 0, 0], ["Bi", "4b", 0, 0, 0.5]], "relaxed_in": "r²SCAN", "starting_structure": "a calculated one from the Open Quantum Materials Database"}, "ground_state": {"method": "r²SCAN", "program": "dft", "energy_above_hull_meV_per_atom": 21, "band_gap_eV": 0.62, "band_gap_with_spin_orbit_eV": 0.62, "magnetic_order": "none"}, "notes_on_the_results": {"notes": ["The coupling changes the ground state's gap by at most a third, and on average narrows its direct gaps by under a third of the least one, so the bands are taken not to be inverted by it."]}, "run_times": {"this_property": ["HSE06 single point with band energies (12 atoms, 75 k-points, bands at 5 k-points): 50 s on 16 vCPUs (AMD EPYC).", "HSE06+SOC single point (12 atoms, 75 k-points): 2.4 min on 32 vCPUs (AMD EPYC).", "Together these used 91 vCPU-minutes."]}}